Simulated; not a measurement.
{"formula": "ZnCr2Se4", "space_group": "Fd-3m", "property": "the band gap in LAK, TASK, mTASK or HLE17, semilocal stand-ins for a hybrid", "method": {"name": "a meta-GGA made for gaps, starting from the crystal as relaxed in r²SCAN", "program": "VASP 6.6.1", "settings": {"functional": "LAK"}, "run_in": "LAK", "in_general": "Each meta-GGA is self-consistent on the ground state's structure and magnetic order, without spin–orbit coupling. Against measured gaps, our mean signed errors for s–p semiconductors and for insulators over 4.5 eV were: TASK +0.1 and −0.5 eV, mTASK +0.4 and +0.5, LAK −0.2 and −2.4, HLE17 −0.3 and −1.7, and r²SCAN −0.6 and −2.5. All were low for oxides with empty d shells, and TASK averaged −0.7 in oxides and fluorides. VASP gives the levels, and our own scripts find the band edges. Any check in GPAW calls Libxc through a wrapper of our own for LAK and HLE17, and makes some of its PAW files afresh."}, "structure": {"origin_choice": 2, "cell": {"a": 10.536}, "sites": [["Zn", "8a", 0.125, 0.125, 0.125], ["Cr", "16d", 0.5, 0.5, 0.5], ["Se", "32e", 0.2594, 0.2594, 0.2594]], "relaxed_in": "r²SCAN", "starting_structure": "a calculated one from the Materials Project"}, "values": {"band_gap_in_LAK_in_eV": 0.88, "excess_of_the_least_direct_gap_over_the_band_gap_in_LAK_in_eV": 0.11}, "notes_on_the_results": {"notes": ["Band gap in LAK, by VASP, on the structure and in the magnetic order that r²SCAN gave: 0.88 eV, from the top of the valence bands at Γ in the majority spin to the bottom of the conduction bands at Γ in the other. The least direct gap within one spin is 0.99 eV, at Γ.", "Band gap in r²SCAN itself, by our DFT code in the ground state: 0.68 eV, from the top of the valence bands at Γ in the majority spin to the bottom of the conduction bands at Γ in the other.", "Moments within atomic spheres in LAK: Cr 2.91 μB (r²SCAN has 2.92)."]}, "run_times": {"this_calculation": ["VASP, LAK ground state and band-edge search, including its r²SCAN start (14 atoms, 4×4×4 k-mesh, spin-polarised): 13 min on 16 vCPUs (AMD EPYC)."]}}